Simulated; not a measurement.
{"formula": "Ba(O2)5", "space_group": "P4/mcc", "property": "Bader charges", "method": {"name": "r²SCAN+rVV10, with Bader's analysis of the density", "program": "our DFT code", "known_error": "In our tests on over 100 crystals, our DFT code's and VASP's mean charges of an element differed by 0.01 e in the median, and by about 0.3 e at most, in perchlorates, where our DFT code's match a calculation with all the electrons."}, "notes": ["Sites are numbered by element in the order of the structure's list, and are given only where an element's atoms differ by 0.05 e or more.", "A Bader charge is not an oxidation state: in a salt it's usually smaller, and in an alloy it also counts how the atoms share the space.", "Our own script averages the atoms' charges, and gives any maximum of the density on a bond between two like atoms of a non-metal or metalloid to those atoms.", "The remaining notes are on the crystal's structure and ground state.", "Where the moments lie on non-metals, the gap in r²SCAN+rVV10 can be far narrower than a hybrid functional's.", "r²SCAN+rVV10 can choose the wrong magnetic order, or give one to a crystal that really has none."], "caution": "The crystal's structure or ground state is in some doubt; see the notes after the results.", "values": {"mean_charges_e": {"Ba": 1.72, "O": -0.17}, "charges_of_unlike_sites_e": {"O1": -0.01, "O2": -0.21}, "mean_basin_volumes_Å3": {"Ba": 25.8, "O": 13.4}}, "structure": {"cell": {"a": 5.759, "c": 10.014}, "sites": [["Ba", "2a", 0, 0, 0.25], ["O", "4h", 0.5, 0.5, 0.0601], ["O", "16n", 0.0413, 0.3994, 0.1014]], "relaxed_in": "r²SCAN+rVV10", "starting_structure": "a calculated one from the Materials Project"}, "ground_state": {"method": "r²SCAN+rVV10", "program": "our DFT code", "energy_above_hull_meV_per_atom": 168, "magnetic_order": "ferrimagnetic", "kind_of_order_is_decided_in_this_method": false}, "notes_on_the_results": {"notes": ["The basins leave out 4% of the cell, where the density is under 0.001 electrons per bohr³.", "The remaining notes are on the crystal's structure and ground state.", "The magnetic order is undecided, since the lowest states are too close to rank with confidence.", "The gap depends on the order: in r²SCAN+rVV10 and on the same k-points, another state, with opposed spins and no net moment, has a gap that is 0.15 eV wider."]}, "run_times": {"this_property": ["Our DFT code, r²SCAN+rVV10 single point with Bader charges (22 atoms, 128 k-points, spin-polarised): 21 s on 16 vCPUs (AMD EPYC)."]}}